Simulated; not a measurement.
{"formula": "RbMn(CN)3", "space_group": "P2_1/c", "property": "effective masses", "method": {"name": "r²SCAN without spin–orbit coupling or phonons, as the bare bands' conductivity masses, averaged over each edge's carriers at 300 K", "program": "The DFT code and BoltzTraP2 26.3.1", "known_error": "We have no test on magnets, whose masses depend strongly on the functional."}, "notes": ["A carrier's mass is the harmonic mean over directions.", "The distance to the next band is the least at one k-point, among the states within 0.1 eV of the edge.", "A density-of-states mass is that of one band with both spins which would hold as many carriers.", "The moments are held in their order, which a real crystal may have lost at 300 K. Another order, even of nearly the same energy, can halve or double a heavy mass.", "Coordinates of k are in the reciprocal axes of the conventional cell.", "The remaining notes are on the crystal's structure and ground state.", "r²SCAN can choose the wrong magnetic order, or give one to a crystal that really has none."], "caution": "Some of these results are doubtful; see the notes after them.", "values": {"electron_mass_mₑ": 2.3, "electron_masses_by_direction_mₑ": {"at 13° from the normal to the ab plane": 1.9, "along b": 2.3, "at 13° from a": 2.9}, "electron_density_of_states_mass_mₑ": 1.9, "effective_density_of_conduction_states_at_300_K_per_cm3": 6.7e+19, "conduction_bottom_at": "zone-boundary point k = (0.5, 0, 0)", "distance_to_the_next_conduction_band_of_its_spin_eV": 0.0, "distance_to_the_conduction_bottom_of_the_other_spin_eV": 2.25, "hole_mass_mₑ": 2.7, "hole_masses_by_direction_mₑ": {"at 18° from a": 2.4, "along b": 2.5, "at 18° from the normal to the ab plane": 3.4}, "hole_density_of_states_mass_mₑ": 1.6, "effective_density_of_valence_states_at_300_K_per_cm3": 4.9e+19, "valence_top_at": "Γ", "distance_to_the_next_valence_band_of_its_spin_eV": 0.05, "distance_to_the_valence_top_of_the_other_spin_eV": 0.73}, "structure": {"cell": {"a": 6.989, "b": 7.459, "c": 12.346, "beta": 123.81}, "sites": [["Rb", "4e", 0.2272, 0.0632, 0.7471], ["Mn", "2a", 0, 0, 0], ["Mn", "2d", 0.5, 0, 0.5], ["C", "4e", 0.2548, 0.1528, 0.4731], ["C", "4e", 0.3227, 0.7152, 0.9719], ["C", "4e", 0.3644, 0.0103, 0.3151], ["N", "4e", 0.1074, 0.2475, 0.4575], ["N", "4e", 0.2154, 0.6546, 0.4547], ["N", "4e", 0.2849, 0.0204, 0.203]], "relaxed_in": "r²SCAN", "starting_structure": "a measured one from the Crystallography Open Database"}, "ground_state": {"method": "r²SCAN", "program": "dft", "energy_above_hull_meV_per_atom": 114, "magnetic_order": "ferrimagnetic"}, "notes_on_the_results": {"notes": ["The gap of these bands, 0.36 eV, is well under HSE06's, 2.07, but HSE06 can overstate the gaps of such compounds, so either may be the nearer.", "The real crystal may be a metal, without these band edges.", "The remaining notes are on the crystal's structure and ground state.", "Without a U, the gap in r²SCAN of a compound with moments on an open d shell can be several times too narrow."]}, "run_times": {"this_property": ["r²SCAN single point with band energies, 5 runs (32 atoms, 72 k-points, spin-polarised): from 53 s (bands at 33 k-points) to 2.7 min (bands at 320 k-points) on 16 vCPUs (AMD EPYC), summing to 8.7 min.", "BoltzTraP2, band interpolation and Boltzmann transport (32 atoms, 8 bands, 480 irreducible k-points): 5 s on 4 vCPUs (AMD EPYC).", "Together these used 2.3 vCPU-hours."]}}